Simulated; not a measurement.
{"material": "amorphous SiO₂/largely crystalline HfO₂ with an oxide layer of 50% In and 50% U", "family": "dipole layers between amorphous silica and largely crystalline hafnia", "design": {"dopant": "U", "codopant": "In", "share": 50}, "added_cations_1e14_per_cm2": {"In": 3.63, "U": 3.63}, "method": "Learned potentials made this structure. NEP89 quenched the two films, and PET-MAD relaxed them, and then, with every mass set to 25 u, melted the middle of the stack at 5000 K, held it at 3200 K for 4.5 ps, cooled it to 1400 K in 9 ps and then to 100 K, and relaxed it. r²SCAN at 500 eV (PAW, Γ point, dipole correction) then relaxed it for up to 12 steps, towards 0.12 eV/Å. Atoms tagged 0 stayed where the potentials put them, and those tagged 2 moved as one body. The undoped stacks' and crystalline oxides' values were calculated beforehand in the DFT code, with the same PAW files. A threshold shift is the vacuum step of a blank, which is the same stack with a layer of HfO₂, less this stack's.", "check_against_measurements": "This method missed its check: for six elements, differences between mean shifts were 0.32 V off, where 0.25 was allowed and predicting no change gives 0.44. That supports a large change's direction, and not its size. The other quantities are unchecked. No measured shift was compared for In. No measured shift was compared for U.", "limits": "There is no silicon channel, gate metal or fixed charge, and the layer was put at the interface by hand. The potentials have no explicit long-range electrostatics. PET-MAD's energies favour large dipoles more than r²SCAN's do, so it probably exaggerates differences between layers. The slab's free faces can set its gap. The melt's height is fixed by an assumed volume for each oxide, which the added thickness mostly repeats.", "note": "This is one small glass. Its step scatters from glass to glass by 0.6 to 1.2 V, depending on the layer, so only the mean of many is a prediction. A state's shares are as the DFT code divides it among the atoms, and another division would give other shares.", "zero_of_the_shifts": "The blank only adds HfO₂ to HfO₂, which should shift nothing, yet its vacuum step lies 0.26 ± 0.05 V from that of the stack with no layer, for an unknown cause. So the zero of these shifts is unsure by about that much, and those from the blank were mostly more negative than the measured ones. This layer's mean shift is negative from the blank and positive from the stack with no layer, so the calculation doesn't show which way it moves a threshold.", "threshold_shift_of_all_cells_V": {"mean": -0.14, "standard_error": 0.062, "cells": 125, "mean_from_the_stack_with_no_layer": 0.115}, "r2SCAN": {"vacuum_step_hafnia_less_silica_eV": -1.329, "slab_gap_eV": 1.356, "highest_filled_state_shares": {"Si": 0.01, "O": 0.91, "Hf": 0.01, "U": 0.05, "In": 0.01}, "lowest_empty_state_shares": {"Si": 0.0, "O": 0.1, "Hf": 0.01, "U": 0.89, "In": 0.0}, "threshold_shift_V": 0.062, "largest_force_left_eV_per_angstrom": 1.26, "dopants": {"In": {"effective_coordination_number": 4.98, "oxygen_bond_angstrom": 2.111, "share_of_its_oxygens_on_Si": 0.05, "share_of_its_oxygens_on_Hf": 0.85}, "U": {"effective_coordination_number": 5.0, "oxygen_bond_angstrom": 2.07, "share_of_its_oxygens_on_Si": 0.13, "share_of_its_oxygens_on_Hf": 0.74}}, "Si_O_Si_bridges": 45, "oxygens_on_one_Si": 6, "O_O_bonds": 0}, "structure_from_the_learned_potentials": {"cell_angstrom": [10.5, 10.5, 30.0], "elements": "Si O Si O O O O O O Si O O Si O O O Si O O O Si O O O Si O O O O O Si O Si Si Si Si Si Si O O O O O Si Si O O O Si O O Si O Si Si O O Si O Si O O O O Si O O O O O Si O O O O Hf O O O O Hf O O Hf O Hf Hf O O O O O Hf O Hf O Hf O Hf Hf Hf O Hf O Hf O Hf O Hf O O Hf O O Hf O Hf O O O O O O Hf Hf Hf Hf O O O O Hf O O O O O O O O O Hf O O O O O O O O O O U U O O O O O O O O O In In O U U In In", "tags": "11010110011110111000000011111010111100011100100100101001100110111001000112222112122212121111211211121212221122211211221112111221122222221111221211111111111111111111111111", "positions_angstrom": [[7.031, 4.942, 11.033], [5.636, 0.648, 14.585], [9.562, 9.841, 6.631], [0.219, 8.397, 12.1], [8.583, 8.67, 6.023], [2.461, 6.744, 12.625], [1.972, 1.711, 12.186], [3.155, 3.699, 8.186], [9.185, 4.072, 5.926], [2.412, 5.57, 11.38], [2.71, 0.463, 9.98], [0.237, 0.198, 10.701], [7.819, 7.833, 9.811], [2.905, 9.26, 7.919], [4.244, 8.878, 10.259], [6.221, 3.774, 10.145], [2.894, 9.414, 9.53], [1.441, 1.63, 7.622], [7.373, 2.01, 6.106], [2.531, 6.176, 7.636], [7.741, 3.559, 6.557], [5.068, 5.57, 7.916], [2.299, 7.861, 5.696], [6.284, 1.317, 8.377], [1.489, 1.265, 10.704], [1.273, 2.677, 9.888], [9.342, 8.43, 9.921], [2.198, 1.342, 18.886], [5.325, 7.98, 12.559], [8.574, 0.166, 7.648], [6.107, 6.735, 13.273], [7.752, 3.458, 8.213], [5.433, 9.078, 11.369], [7.015, 2.547, 9.336], [8.338, 2.513, 11.975], [5.651, 1.229, 13.09], [7.122, 0.737, 7.121], [2.515, 6.272, 6.018], [0.587, 4.054, 7.642], [7.336, 1.455, 17.427], [5.411, 0.07, 11.969], [3.245, 5.777, 9.996], [2.121, 0.061, 5.718], [1.067, 1.28, 6.053], [0.729, 6.948, 12.601], [4.037, 5.784, 5.542], [10.129, 0.573, 5.718], [1.566, 8.573, 9.957], [3.575, 5.255, 8.47], [0.416, 9.106, 7.143], [8.244, 4.143, 11.741], [7.108, 8.424, 6.722], [7.618, 7.086, 13.733], [5.492, 5.781, 6.355], [1.964, 9.177, 6.593], [6.871, 8.796, 10.688], [5.158, 6.426, 14.574], [1.657, 3.068, 8.358], [7.347, 8.009, 8.281], [2.95, 2.869, 12.819], [7.626, 6.258, 10.226], [6.373, 9.893, 6.563], [2.969, 4.156, 11.844], [2.457, 9.282, 18.796], [0.163, 9.062, 10.623], [0.985, 2.749, 5.344], [1.237, 5.369, 5.47], [8.028, 1.904, 10.435], [6.233, 7.219, 6.089], [6.572, 4.59, 6.029], [0.334, 4.105, 6.041], [6.043, 5.519, 12.188], [7.529, 6.73, 21.024], [2.276, 8.119, 22.836], [0.513, 3.186, 24.651], [4.025, 7.005, 23.122], [5.77, 5.599, 22.637], [2.18, 6.652, 18.68], [3.805, 1.491, 20.933], [7.529, 0.379, 24.588], [5.71, 0.153, 20.503], [4.021, 3.19, 24.649], [0.519, 0.377, 24.594], [4.018, 1.754, 23.124], [0.507, 1.455, 20.913], [0.525, 7.002, 23.129], [7.593, 2.75, 19.248], [7.516, 3.188, 24.647], [7.645, 1.52, 20.946], [9.232, 6.888, 19.047], [0.438, 9.325, 20.382], [2.792, 9.03, 16.284], [9.267, 4.338, 24.224], [7.526, 6.413, 16.466], [3.865, 2.718, 19.078], [2.263, 0.342, 22.639], [9.187, 5.534, 20.547], [9.345, 1.529, 15.604], [9.179, 0.102, 20.52], [2.266, 4.337, 24.224], [2.292, 0.072, 20.527], [5.768, 2.87, 22.829], [8.9, 7.292, 15.233], [4.017, 5.629, 24.59], [0.514, 1.752, 23.122], [4.031, 8.438, 24.651], [5.908, 5.302, 20.491], [3.966, 1.546, 17.196], [5.77, 4.339, 24.218], [7.524, 8.438, 24.649], [5.775, 8.122, 22.827], [4.129, 8.02, 19.14], [7.527, 4.167, 20.837], [9.268, 5.598, 22.643], [0.47, 2.578, 18.97], [9.703, 2.168, 12.729], [9.278, 9.59, 24.22], [9.278, 8.12, 22.836], [4.015, 9.469, 20.737], [0.406, 10.282, 17.444], [3.981, 4.328, 17.626], [0.529, 8.435, 24.656], [5.692, 1.856, 19.357], [2.32, 0.312, 16.917], [8.9, 0.192, 16.968], [7.52, 1.754, 23.118], [5.777, 9.587, 24.219], [4.272, 4.192, 20.448], [4.065, 6.85, 20.881], [5.772, 0.345, 22.637], [7.516, 5.631, 24.596], [7.524, 7.005, 23.123], [4.021, 0.379, 24.592], [2.266, 2.866, 22.839], [9.273, 0.345, 22.632], [2.261, 5.594, 22.641], [9.274, 1.407, 18.902], [6.098, 3.895, 15.883], [1.935, 3.875, 19.444], [1.488, 1.028, 15.22], [0.519, 5.627, 24.601], [2.276, 9.588, 24.224], [7.458, 9.552, 20.821], [9.267, 2.872, 22.831], [0.106, 7.429, 16.881], [9.537, 3.945, 19.332], [0.907, 3.217, 17.062], [3.304, 9.106, 13.801], [2.523, 6.075, 15.615], [6.502, 4.322, 18.543], [0.503, 6.435, 20.968], [0.134, 6.882, 14.086], [0.41, 8.205, 18.589], [0.321, 2.593, 14.721], [8.919, 9.397, 18.695], [5.677, 9.335, 18.875], [9.977, 4.206, 14.705], [4.447, 2.324, 12.944], [4.526, 7.173, 17.062], [7.045, 2.005, 12.829], [2.249, 3.379, 14.173], [8.584, 9.111, 15.806], [0.758, 5.787, 11.398], [2.428, 5.519, 20.557], [7.408, 8.065, 19.291], [5.839, 6.7, 19.007], [5.679, 5.54, 16.811], [3.163, 7.644, 14.791], [2.022, 4.967, 17.334], [5.751, 1.829, 16.194]]}, "structure_after_r2SCAN": {"cell_angstrom": [10.5, 10.5, 30.0], "elements": "Si O Si O O O O O O Si O O Si O O O Si O O O Si O O O Si O O O O O Si O Si Si Si Si Si Si O O O O O Si Si O O O Si O O Si O Si Si O O Si O Si O O O O Si O O O O O Si O O O O Hf O O O O Hf O O Hf O Hf Hf O O O O O Hf O Hf O Hf O Hf Hf Hf O Hf O Hf O Hf O Hf O O Hf O O Hf O Hf O O O O O O Hf Hf Hf Hf O O O O Hf O O O O O O O O O Hf O O O O O O O O O O U U O O O O O O O O O In In O U U In In", "tags": "11010110011110111000000011111010111100011100100100101001100110111001000112222112122212121111211211121212221122211211221112111221122222221111221211111111111111111111111111", "positions_angstrom": [[6.827, 4.908, 10.93], [5.8, 0.244, 14.25], [9.562, 9.841, 6.631], [0.228, 8.261, 12.09], [8.583, 8.67, 6.023], [2.368, 6.626, 12.584], [1.718, 1.593, 12.176], [3.155, 3.699, 8.186], [9.185, 4.072, 5.926], [2.429, 5.392, 11.394], [2.627, 0.352, 10.024], [0.126, 0.11, 10.666], [7.728, 7.76, 9.81], [2.905, 9.26, 7.919], [4.091, 8.666, 10.235], [6.081, 3.731, 10.027], [2.791, 9.317, 9.521], [1.441, 1.63, 7.622], [7.373, 2.01, 6.106], [2.531, 6.176, 7.636], [7.741, 3.559, 6.557], [5.068, 5.57, 7.916], [2.299, 7.861, 5.696], [6.284, 1.317, 8.377], [1.377, 1.18, 10.652], [1.258, 2.629, 9.877], [9.244, 8.325, 9.995], [1.851, 0.506, 18.505], [5.204, 7.924, 12.557], [8.574, 0.166, 7.648], [5.833, 6.539, 13.136], [7.752, 3.458, 8.213], [5.286, 8.961, 11.306], [6.953, 2.547, 9.278], [8.032, 2.496, 11.91], [5.445, 1.054, 12.941], [7.122, 0.737, 7.121], [2.515, 6.272, 6.018], [0.587, 4.054, 7.642], [6.998, 0.667, 17.119], [5.163, 0.001, 11.738], [3.286, 5.613, 10.041], [2.121, 0.061, 5.718], [1.067, 1.28, 6.053], [0.649, 6.744, 12.445], [4.037, 5.784, 5.542], [10.129, 0.573, 5.718], [1.431, 8.491, 9.861], [3.575, 5.255, 8.47], [0.416, 9.106, 7.143], [7.988, 4.129, 11.753], [7.108, 8.424, 6.722], [7.374, 6.602, 13.577], [5.492, 5.781, 6.355], [1.964, 9.177, 6.593], [6.744, 8.682, 10.685], [4.893, 6.123, 14.411], [1.657, 3.068, 8.358], [7.347, 8.009, 8.281], [2.693, 2.663, 12.928], [7.521, 6.188, 10.177], [6.373, 9.893, 6.563], [2.903, 4.003, 12.032], [2.16, 8.48, 18.43], [0.081, 8.972, 10.629], [0.985, 2.749, 5.344], [1.237, 5.369, 5.47], [7.944, 1.9, 10.379], [6.233, 7.219, 6.089], [6.572, 4.59, 6.029], [0.334, 4.105, 6.041], [5.678, 5.466, 11.931], [7.133, 5.883, 20.673], [1.893, 7.222, 22.503], [0.13, 2.289, 24.318], [3.642, 6.108, 22.79], [5.387, 4.702, 22.304], [1.832, 5.858, 18.422], [3.422, 0.66, 20.583], [7.146, -0.518, 24.255], [5.367, -0.656, 20.188], [3.638, 2.293, 24.317], [0.136, -0.52, 24.261], [3.635, 0.857, 22.792], [0.141, 0.555, 20.577], [0.142, 6.106, 22.797], [7.239, 1.893, 18.94], [7.133, 2.291, 24.314], [7.247, 0.65, 20.618], [8.898, 6.152, 18.793], [0.097, 8.473, 19.918], [1.437, 8.034, 15.975], [8.884, 3.441, 23.892], [7.115, 5.52, 16.249], [3.451, 1.894, 18.764], [1.88, -0.555, 22.307], [8.835, 4.718, 20.196], [9.029, 0.967, 15.427], [8.824, -0.761, 20.178], [1.883, 3.44, 23.892], [1.908, -0.75, 20.167], [5.385, 1.973, 22.497], [8.73, 6.289, 14.99], [3.634, 4.732, 24.258], [0.131, 0.855, 22.79], [3.648, 7.54, 24.318], [5.534, 4.471, 20.176], [3.562, 0.884, 16.864], [5.386, 3.442, 23.886], [7.141, 7.541, 24.316], [5.392, 7.225, 22.495], [3.761, 7.239, 18.927], [7.132, 3.331, 20.478], [8.884, 4.701, 22.311], [0.115, 1.731, 18.635], [9.329, 2.051, 12.718], [8.894, 8.693, 23.888], [8.895, 7.223, 22.503], [3.644, 8.654, 20.462], [0.056, 9.722, 17.194], [3.583, 3.747, 17.335], [0.146, 7.538, 24.324], [5.313, 1.04, 19.031], [1.95, -0.447, 16.434], [8.604, -0.555, 16.656], [7.137, 0.857, 22.786], [5.394, 8.69, 23.887], [3.925, 3.365, 20.097], [3.705, 5.964, 20.584], [5.389, -0.552, 22.304], [7.132, 4.734, 24.264], [7.141, 6.108, 22.791], [3.638, -0.518, 24.26], [1.883, 1.969, 22.506], [8.89, -0.552, 22.3], [1.878, 4.697, 22.308], [8.886, 0.597, 18.624], [5.568, 3.191, 15.499], [1.564, 2.916, 19.29], [1.118, 0.491, 14.954], [0.136, 4.73, 24.269], [1.893, 8.691, 23.892], [7.108, 8.696, 20.501], [8.884, 1.975, 22.498], [-0.182, 6.075, 16.699], [9.184, 3.116, 19.027], [0.572, 2.579, 16.831], [3.566, 9.027, 14.919], [2.298, 5.562, 15.273], [6.143, 3.473, 18.152], [0.137, 5.564, 20.661], [-0.158, 6.349, 13.763], [0.097, 7.393, 18.126], [-0.101, 2.172, 14.627], [8.558, 8.615, 18.34], [5.333, 8.519, 18.608], [9.576, 3.904, 14.932], [4.122, 1.979, 13.183], [3.977, 6.786, 16.824], [6.641, 2.048, 12.591], [1.851, 3.059, 14.249], [8.65, 8.112, 15.758], [0.786, 5.611, 11.237], [2.041, 4.638, 20.237], [7.057, 7.252, 18.95], [5.438, 5.857, 18.618], [5.34, 4.745, 16.605], [3.05, 7.23, 14.947], [1.607, 4.379, 16.826], [5.37, 1.073, 15.973]]}, "run_times": ["melt and quench of 2 cells with the learned potential PET-MAD, 64 runs (170 atoms): 2,720 to 5,560 s each on 4 vCPUs (AMD EPYC, Intel Xeon).", "r²SCAN relaxation, 128 runs (170 atoms): 458 to 3,159 s each on 16 vCPUs (AMD EPYC, Intel Xeon).", "HSE06 single point, 4 runs (170 atoms): 828 to 1,350 s each on 16 vCPUs (AMD EPYC, Intel Xeon)."]}